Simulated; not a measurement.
{"formula": "TlSc3N2", "space_group": "P6_3/mmc", "property": "electric field gradients and quadrupole couplings", "method": {"name": "r²SCAN", "program": "dft", "known_error": "In our tests on 74 crystals, 83 quadrupole couplings of various elements lay typically 10% from the measured ones, and within 25% four times in five, though small ones can be far off."}, "notes": ["The gradients are for atoms at rest. Vzz is the tensor's principal value of largest size. A coupling is the size of eQVzz/h, for the isotope's tabulated quadrupole moment Q (Stone, IAEA, INDC(NDS)-0833, 2021). A site's number counts its element's sites in the structure's order.", "Spin–orbit coupling is left out, which can move the gradients at and beside Tl. In our tests it moved some heavy elements' by next to nothing, and Bi's in Bi₂Se₃ by over half.", "We haven't compared a gradient at Tl with measurement, so the known error doesn't cover it."], "caution": "Some of these results are doubtful; see the notes after them.", "values": {"sites": {"Tl": {"Vzz_1e21_V_per_m2": -71.8, "asymmetry": 0.0}, "Sc1": {"Vzz_1e21_V_per_m2": -0.05, "asymmetry": 0.0, "Vzz_axis": "along c", "isotope": "45Sc", "quadrupole_coupling_size_MHz": 0.242, "highest_NQR_line_MHz": 0.052}, "Sc2": {"Vzz_1e21_V_per_m2": 1.59, "asymmetry": 0.0, "Vzz_axis": "along c", "isotope": "45Sc", "quadrupole_coupling_size_MHz": 8.48, "highest_NQR_line_MHz": 1.82}, "N": {"Vzz_1e21_V_per_m2": 0.3, "asymmetry": 0.0, "isotope": "14N", "quadrupole_coupling_size_MHz": 0.15, "highest_NQR_line_MHz": 0.113}}}, "structure": {"cell": {"a": 3.253, "c": 19.929}, "sites": [["Tl", "2b", 0, 0, 0.25], ["Sc", "2a", 0, 0, 0], ["Sc", "4f", "1/3", "2/3", 0.1237], ["N", "4f", "1/3", "2/3", 0.5671]], "relaxed_in": "r²SCAN", "starting_structure": "a calculated one from the Open Quantum Materials Database"}, "ground_state": {"method": "r²SCAN", "program": "dft", "energy_above_hull_meV_per_atom": 1, "magnetic_order": "none"}, "notes_on_the_results": {"notes": ["At Tl and N, a coarser mesh of k-points may change the gradient by up to a quarter, or by 0.04 × 10²¹ V/m² where it is small."]}, "run_times": {"this_property": ["r²SCAN single point with electric field gradients (12 atoms, 1,600 k-points): 12 s on 16 vCPUs (Intel Xeon).", "r²SCAN single point with electric field gradients (12 atoms, 675 k-points): 19 s on 4 vCPUs (Intel Xeon).", "Together these used 4.5 vCPU-minutes."]}}